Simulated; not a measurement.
{"formula": "Pb2TiO4", "space_group": "Pnma", "property": "Seebeck coefficient against doping and temperature", "of": {"carriers": "holes"}, "method": {"name": "Boltzmann equation at a constant relaxation time, on r²SCAN's bands with spin–orbit coupling", "program": "The DFT code and BoltzTraP2 26.3.1", "known_error": "In our only tests with gaps over 1 eV in r²SCAN, on three oxides and TiCoSb, whose gaps reach 2.2 eV, it fell short of all 14 measured coefficients, typically by a third. Our checks add no k-points between the lines that a note describes, so a value can occasionally be off by several times what they show, above all where many bands cross near an edge, as in a supercell."}, "notes": ["Each mass is that of one parabolic band with as many holes and the same conductivity or Seebeck coefficient.", "The values without an axis are for grains of all orientations side by side.", "While one sign of carrier conducts, the coefficient depends on how the relaxation time changes with energy, and not on its length. The second set of values has scattering in proportion to the density of states, which in doped crystals missed measurements by more, nearly always falling short, and sometimes had the wrong sign.", "Doping only moves the Fermi level in the static crystal's bands, which is crude at 10²¹ per cm³. Phonon drag and polarons are left out, and whether the crystal can be so doped or so heated isn't calculated.", "The remaining notes are on the crystal's structure and ground state.", "The gap in r²SCAN is typically 20 to 30% too narrow, by our tests.", "With spin–orbit coupling a gap in r²SCAN is usually too narrow, so it needn't be nearer the real one than the gap without."], "caution": "Some of these results are doubtful; see the notes after them.", "values": {"net_doping_per_cm3": [1e+18, 1e+19, 1e+20, 1e+21], "seebeck_coefficient_microvolt_per_K": {"300 K": [623, 425, 233, 76], "600 K": [710, 512, 316, 135], "900 K": [759, 561, 364, 175]}, "seebeck_coefficient_with_scattering_by_density_of_states_microvolt_per_K": {"300 K": [570, 373, 185, 34], "600 K": [656, 458, 262, 87], "900 K": [708, 510, 313, 130]}, "seebeck_coefficient_by_axis_microvolt_per_K": {"a": {"300 K": [620, 422, 228, 70], "600 K": [697, 499, 302, 116], "900 K": [738, 539, 341, 148]}, "b": {"300 K": [615, 417, 224, 56], "600 K": [687, 488, 291, 102], "900 K": [727, 529, 331, 138]}, "c": {"300 K": [633, 435, 244, 95], "600 K": [736, 538, 342, 164], "900 K": [788, 590, 392, 202]}}, "conductivity_over_relaxation_time_1e18_per_ohm_m_s": {"300 K": [0.016, 0.16, 1.6, 14], "600 K": [0.014, 0.14, 1.4, 12], "900 K": [0.012, 0.12, 1.2, 10]}, "conductivity_over_relaxation_time_by_axis_1e18_per_ohm_m_s": {"a": {"300 K": [0.0098, 0.098, 0.96, 7.7], "600 K": [0.0079, 0.079, 0.77, 6.4], "900 K": [0.0062, 0.062, 0.61, 5.2]}, "b": {"300 K": [0.02, 0.2, 2.0, 15], "600 K": [0.015, 0.15, 1.5, 11], "900 K": [0.011, 0.11, 1.1, 9.0]}, "c": {"300 K": [0.018, 0.18, 1.8, 18], "600 K": [0.018, 0.18, 1.8, 18], "900 K": [0.018, 0.17, 1.7, 17]}}, "fermi_level_below_the_valence_band_top_eV": {"300 K": [-0.12, -0.06, 0.0, 0.12], "600 K": [-0.3, -0.18, -0.06, 0.09], "900 K": [-0.51, -0.33, -0.15, 0.06]}, "conductivity_mass_in_electron_masses": {"300 K": [1.8, 1.8, 1.8, 2.1], "600 K": [2.1, 2.1, 2.1, 2.4], "900 K": [2.4, 2.4, 2.4, 2.7]}, "seebeck_mass_in_electron_masses": {"300 K": [2.7, 2.7, 2.7, 2.6], "600 K": [2.7, 2.7, 2.7, 2.6], "900 K": [2.6, 2.6, 2.6, 2.6]}, "highest_power_factor_over_relaxation_time_1e10_W_per_m_K2_s": {"300 K": 10, "600 K": 22, "900 K": 32}, "doping_at_that_power_factor_per_cm3": {"300 K": 3e+20, "600 K": 7e+20, "900 K": 1e+21}, "seebeck_coefficient_at_that_power_factor_microvolt_per_K": {"300 K": 148, "600 K": 162, "900 K": 175}, "gap_of_these_bands_eV": 2.61}, "structure": {"cell": {"a": 11.866, "b": 7.437, "c": 5.643}, "sites": [["Pb", "4a", 0, 0, 0], ["Pb", "4c", 0.2194, 0.25, 0.4924], ["Ti", "4c", 0.4015, 0.25, 0.9314], ["O", "4c", 0.0416, 0.25, 0.708], ["O", "4c", 0.4111, 0.25, 0.2548], ["O", "8d", 0.1672, 0.5589, 0.2909]], "relaxed_in": "r²SCAN", "starting_structure": "a calculated one from the Alexandria database"}, "ground_state": {"method": "r²SCAN", "program": "dft", "energy_above_hull_meV_per_atom": 104, "magnetic_order": "none"}, "notes_on_the_results": {"notes": ["The bands have a gap of 2.61 eV, against a gap of 2.85 eV without spin–orbit coupling.", "Within 0.3 eV of their top, the valence bands have maxima at a point near k = (0, 0.33, 0) (2 valleys) and at the zone-boundary point k = (0.5, 0.5, 0) (one valley, 0.16 eV lower). Here k is in the reciprocal axes of the conventional cell. Valleys with a barrier of under 15 meV between them count as one. Where two bands cross, the interpolation can make the crossing look like a valley.", "The sums count the calculated bands' states within 1.2 eV of the band edges, with BoltzTraP2's limit on the Fermi function's argument (fd._FD_XMAX) set to 60. For the second set, our script finds the mean squared velocity at each energy in bins of 0.005 meV, on up to eight randomly shifted k-meshes.", "BoltzTraP2 interpolated the bands from 666 k-points that symmetry leaves distinct, and misses further points near the edges by about 1 meV. The crystal's lattice planes lie up to 11.9 Å apart, so each k-point near a band edge was put on a line of 16 across the zone, at right angles to those planes. As a check, the sums were repeated with lines of half as many, and with a Fourier series that is smoother from one line to the next, each time with other random shifts. That changes the given tables of Seebeck coefficients and conductivities by 5% or less, with a coefficient's size taken as at least 86 μV/K and at most 500.", "The highest power factor is sought among the dopings of 10¹⁷ to 10²¹ per cm³ that give the coefficient the carriers' own sign, and leave the Fermi level within 0.5 eV of the gap. At 900 K it is still rising at one of those limits.", "The remaining notes are on the crystal's structure and ground state.", "Another structure of this formula, one built by analogy in space group P4_2/mbc, lies 84 meV per atom below the crystal."]}, "run_times": {"this_property": ["r²SCAN+SOC single point with band energies, 3 runs (28 atoms, 16 k-points): from 79 s (bands at 55 k-points) to 2.9 min (bands at 140 k-points) on 16 vCPUs (Intel Xeon), summing to 5.8 min.", "r²SCAN+SOC single point with band energies, 4 runs (28 atoms, 16 k-points): from 1.9 min (bands at 123 k-points) to 15 min (bands at 124 k-points) on 16 vCPUs (Intel Xeon), summing to 25 min.", "BoltzTraP2, band interpolation and Boltzmann transport, 3 runs (28 atoms, 16 bands): from 17 s (358 irreducible k-points) to 31 s (666 irreducible k-points) on 4 vCPUs (AMD EPYC), summing to 66 s.", "BoltzTraP2, band interpolation and search for valleys (28 atoms, 16 bands, 179 irreducible k-points): 3 s on 4 vCPUs (AMD EPYC).", "Together these used 8.3 vCPU-hours."]}}